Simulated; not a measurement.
{"formula": "MgTiRhGa", "space_group": "F-43m", "property": "orbital make-up of the electronic states", "method": {"name": "r²SCAN, with Löwdin's projections of the states", "program": "our DFT code", "known_error": "In our tests on 61 crystals, our DFT code and VASP agreed within 0.05 eV on a centre and 1 point on a share nine times in ten, but another choice of orbitals often changes a share by 10 to 60% of itself, and typically moves a centre by 0.1 eV, or by 0.3 for an early metal's d and 0.7 for a metal's p."}, "notes": ["Our DFT code projects the states on free atoms' orbitals, made orthogonal by Löwdin's method, and our own script averages over energy, so counts and shares are approximate.", "A shell's centre is the mean energy of the middle 80% of its filled states, over all its element's atoms, and its marks are the means around their 10% and 90% points. Its count includes its share of the bonds, so a formally empty shell has one too.", "Energies are from the valence-band top, and states are counted down to −12 eV, or −17 for Ti 3d, Ga 4s and Ga 4p. A shell may have gaps between its marks, so its centre is a mean and needn't be a level. Weight in a distant band can pull a mark far out, and the centre too.", "The shares of the highest filled and the lowest empty state are means over any states that are degenerate with them. Those within 0.3 eV can differ, since a flatter band nearby can outweigh that state.", "The rest of the states lies in shells that aren't named, such as most elements' outer s, or in no orbital, as between the atoms. Most metals' empty p shells aren't projected on, so their neighbours' counts and shares take in part of that weight.", "The remaining notes are on the crystal's structure and ground state.", "In an intermetallic compound, boride, carbide or silicide of a transition metal, the gap in r²SCAN can be too wide as well as too narrow."], "values": {"filled_shells": {"Ti 3d": {"electrons_per_atom": 3.0, "centre_eV": -1.45, "lower_mark_eV": -4.2, "upper_mark_eV": -0.2}, "Rh 4d": {"electrons_per_atom": 8.4, "centre_eV": -2.65, "lower_mark_eV": -4.1, "upper_mark_eV": -1.3}, "Ga 4s": {"electrons_per_atom": 1.3, "centre_eV": -7.08, "lower_mark_eV": -8.4, "upper_mark_eV": -3.0}, "Ga 4p": {"electrons_per_atom": 3.0, "centre_eV": -2.76, "lower_mark_eV": -5.0, "upper_mark_eV": -0.4}}, "shares_within_0.3_eV_of_the_valence_band_top_percent": {"Ti 3d": 62, "Ga 4p": 17, "Rh 4d": 13, "the rest": 8}, "shares_within_0.3_eV_of_the_conduction_band_bottom_percent": {"Ti 3d": 49, "Rh 4d": 32, "Ga 4p": 8, "Ga 4s": 1, "the rest": 9}, "shares_of_the_highest_filled_state_percent": {"Ti 3d": 45, "Rh 4d": 28, "Ga 4p": 20, "the rest": 7}, "shares_of_the_lowest_empty_state_percent": {"Rh 4d": 46, "Ti 3d": 38, "Ga 4p": 5, "the rest": 11}}, "structure": {"cell": {"a": 6.202}, "sites": [["Mg", "4a", 0, 0, 0], ["Ti", "4c", 0.25, 0.25, 0.25], ["Rh", "4b", 0.5, 0.5, 0.5], ["Ga", "4d", 0.75, 0.75, 0.75]], "relaxed_in": "r²SCAN", "starting_structure": "a calculated one from the Open Quantum Materials Database"}, "ground_state": {"method": "r²SCAN", "program": "our DFT code", "energy_above_hull_meV_per_atom": 65, "magnetic_order": "none"}, "run_times": {"this_property": ["Our DFT code, r²SCAN single point with density of states (4 atoms, 8×8×8 k-mesh, 16×16×16 k-mesh for the density of states): 14 s on 4 vCPUs (AMD EPYC)."]}}